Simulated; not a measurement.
{"formula": "Hf5Pd9P7", "space_group": "Amm2", "property": "relaxed structure and formation energy", "method": {"name": "r²SCAN", "program": "dft", "known_error": "On compounds other than oxides and halides in our tests, it missed measured formation enthalpies by 0.06 eV per atom and volumes by 1.6% on average. Its competing phases and elements may have used any of our builds. Put on one zero, their energies agreed within 0.13 meV per atom in nine of ten, but about one magnetic run in fifty ended in another state."}, "notes": ["A learned potential took the relaxation's first steps, and DFT finished it. No distortion of lower symmetry was looked for, except any that an order of spins or orbitals brings, so the crystal may be unstable against one.", "The values with spin–orbit coupling rest on a further run, with no atom moved. All the others leave it out.", "The hull is built from a list of measured and predicted phases of these elements, in the same method. Most of those were relaxed by a learned potential and then loosely by DFT, which in a few left the potential's cell as it was.", "In our tests the cohesive energies of 22 transition metals missed by 0.4 eV per atom on average, and a compound carries its elements' errors in proportion.", "The states at the Fermi level are averaged over about 0.1 eV.", "A label such as Hf1 counts that element's sites, in the structure's order.", "The formation energy is relative to hcp Hf, fcc Pd (ferromagnetic in r²SCAN, unlike the real metal; the moments lower that metal by about 10 meV per Pd atom) and black P (measured enthalpies usually start from red P or else from white P, which lies higher).", "Our list of phases has no other structure of this formula, so none was compared."], "values": {"formation_energy_eV_per_atom": -0.938, "energy_above_hull_meV_per_atom": 7, "cohesive_energy_eV_per_atom": 5.34, "band_gap_eV": 0.0, "states_at_fermi_level_per_eV_per_atom": 0.26, "unenhanced_sommerfeld_coefficient_mJ_per_K2_per_mol_of_atoms": 0.61, "density_g_per_cm3": 10.52, "volume_Å3_per_atom": 15.53, "magnetic_order": "none", "formation_energy_with_spin_orbit_eV_per_atom": -0.933, "band_gap_with_spin_orbit_eV": 0.0, "states_at_fermi_level_with_spin_orbit_per_eV_per_atom": 0.26, "dimensions_of_bonding": 3, "is_polar": true, "nearest_neighbours_Å": {"Pd–P": 2.39, "Hf–P": 2.58}, "neighbours": {"Hf1": "5 P (1 at 2.58 and 4 at 2.67 Å), 6 Pd (2 at 2.99 and 4 at 3.01 Å) and 2 Hf at 3.41 Å", "Hf2": "5 P (2 at 2.70, 2 at 2.71 and 1 at 2.76 Å), 8 Pd at 2.89 to 3.18 Å and 1 Hf at 3.41 Å", "Hf3": "5 P (1 at 2.60, 2 at 2.69 and 2 at 2.76 Å), 8 Pd at 2.94 to 3.20 Å and 2 Hf at 3.43 Å", "Pd1": "4 P (2 at 2.46 and 2 at 2.48 Å), 2 Pd at 2.90 Å and 6 Hf (2 at 2.99 and 4 at 3.01 Å) [PdP₄ tetrahedron, angles 93 to 117°]", "Pd2": "5 P (2 at 2.46, 1 at 2.51 and 2 at 3.27 Å), 5 Pd (1 at 2.87 and 4 at 2.94 Å) and 3 Hf (2 at 3.02 and 1 at 3.18 Å)", "Pd3": "4 P (1 at 2.47, 2 at 2.51 and 1 at 2.54 Å), 3 Pd (2 at 2.83 and 1 at 2.87 Å) and 5 Hf (1 at 2.89, 2 at 2.94 and 2 at 3.00 Å) [PdP₄ tetrahedron, angles 97 to 117°]", "Pd4": "4 P (1 at 2.39, 1 at 2.47 and 2 at 2.59 Å), 3 Pd (1 at 2.90 and 2 at 2.94 Å) and 4 Hf (2 at 3.01 and 2 at 3.06 Å) [PdP₄ tetrahedron, angles 94 to 115°]", "Pd5": "4 P (1 at 2.39, 2 at 2.55 and 1 at 2.73 Å), 4 Pd (2 at 2.83 and 2 at 2.94 Å) and 4 Hf (2 at 2.98, 1 at 3.12 and 1 at 3.20 Å)", "P1": "6 Pd (2 at 2.48 and 4 at 2.59 Å) and 3 Hf (1 at 2.58 and 2 at 2.76 Å)", "P2": "5 Pd at 2.47 to 2.55 Å and 4 Hf (2 at 2.69 and 2 at 2.76 Å)", "P3": "5 Pd (2 at 2.39, 1 at 2.46 and 2 at 3.27 Å) and 4 Hf (2 at 2.67 and 2 at 2.70 Å)", "P4": "6 Pd at 2.46 to 2.73 Å and 3 Hf (1 at 2.60 and 2 at 2.71 Å)"}, "lowest_mixture_of_other_formulas": [{"formula": "HfP", "space_group": "P6_3/mmc", "share_of_atoms": 0.419, "formation_energy_eV_per_atom": -1.437, "structure_is_from": "the Materials Project"}, {"formula": "Pd3P", "space_group": "Pnma", "share_of_atoms": 0.381, "formation_energy_eV_per_atom": -0.509, "structure_is_from": "the Materials Project"}, {"formula": "HfPd5P", "space_group": "P4/mmm", "share_of_atoms": 0.2, "formation_energy_eV_per_atom": -0.747, "structure_is_from": "Alexandria"}], "energy_above_that_mixture_meV_per_atom": 7}, "measured": ["Measured at an unlisted temperature: a = 3.776 Å, b = 26.382 Å and c = 6.500 Å (Heerdmann et al., Zeitschrift für anorganische und allgemeine Chemie 626, 1393, 2000; COD 1526312). The relaxed volume is 0.7% larger. In the measured cell, the relaxed fractional coordinates put every atom within 0.11 Å of its measured place.", "Measured: volume 15.42 Å³/atom (diffraction)."], "structure": {"cell": {"a": 3.772, "b": 26.535, "c": 6.517}, "sites": [["Hf", "2a", 0, 0, 0], ["Hf", "4d", 0, 0.0882, 0.3804], ["Hf", "4e", 0.5, 0.2295, 0.7689], ["Pd", "2b", 0.5, 0, 0.3559], ["Pd", "4d", 0, 0.1413, 0.8179], ["Pd", "4d", 0, 0.1963, 0.4382], ["Pd", "4e", 0.5, 0.059, 0.7313], ["Pd", "4e", 0.5, 0.1562, 0.1595], ["P", "2a", 0, 0, 0.6035], ["P", "4d", 0, 0.2155, 0.0566], ["P", "4e", 0.5, 0.0673, 0.0963], ["P", "4e", 0.5, 0.1439, 0.5747]], "relaxed_in": "r²SCAN", "before_relaxation": {"source": "a measured one from the Crystallography Open Database", "space_group": "Amm2", "cell": {"a": 3.776, "b": 26.382, "c": 6.5}, "sites": [["Hf", "2a", 0, 0, 0], ["Hf", "4d", 0, 0.0883, 0.3813], ["Hf", "4e", 0.5, 0.2286, 0.7866], ["Pd", "2b", 0.5, 0, 0.3518], ["Pd", "4d", 0, 0.1381, 0.8371], ["Pd", "4d", 0, 0.1966, 0.4573], ["Pd", "4e", 0.5, 0.0581, 0.73], ["Pd", "4e", 0.5, 0.1581, 0.1738], ["P", "2a", 0, 0, 0.6], ["P", "4d", 0, 0.2151, 0.0724], ["P", "4e", 0.5, 0.0688, 0.0939], ["P", "4e", 0.5, 0.1431, 0.5854]]}}, "notes_on_the_results": {"notes": ["Through their 5 P, Hf1 and Hf3 each share edges with 4 Hf and 8 Pd, and corners with 6 Hf (Hf–P–Hf 122 to 142°) and 10 Pd. Through its 5 P, Hf2 shares edges with 3 Hf and 9 Pd, and corners with 6 Hf (Hf–P–Hf 116 to 142°) and 10 Pd. Through its 4 to 5 P, each Pd shares edges with 4 to 6 Hf and 2 to 7 Pd, and corners with 2 to 8 Hf and 8 to 14 Pd (Pd–P–Pd 94 to 145°).", "The relaxed crystal is itself among the listed phases, one from the Materials Project, and the Materials Project or the COD lists a sample in its space group.", "No lower state came from starting with parallel or opposed spins."]}, "run_times": {"relaxation_and_ground_state": ["The learned potential PET-MAD, first guess at the structure, which DFT may not use (21 atoms): 10 s on 4 vCPUs (Intel Xeon).", "r²SCAN single point, 3 runs (21 atoms): from 40 s (120 k-points, light settings) to 59 s (36 k-points, spin-polarised) on 4 vCPUs (AMD EPYC), summing to 2.4 min.", "r²SCAN single point, 9 runs: from 22 s (21 atoms, 96 k-points, spin-polarised, light settings) to 97 s (42 atoms, 60 k-points, spin-polarised, light settings) on 16 vCPUs (AMD EPYC), summing to 6.0 min.", "r²SCAN relaxation (21 atoms, 112 k-points, 5 steps): 36 s on 16 vCPUs (AMD EPYC).", "r²SCAN single point with band energies (21 atoms, 144 k-points, bands at 124 k-points): 64 s on 16 vCPUs (AMD EPYC).", "r²SCAN single point with density of states (21 atoms, 72 k-points, 576-point k-mesh for the density of states): 42 s on 16 vCPUs (AMD EPYC).", "r²SCAN+SOC single point with density of states (21 atoms, 72 k-points, 576-point k-mesh for the density of states): 2.7 min on 16 vCPUs (AMD EPYC).", "Together these used 3.1 vCPU-hours."]}}